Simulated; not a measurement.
{"formula": "Pt5InBi", "space_group": "P4/mmm", "property": "electric field gradients and quadrupole couplings", "method": {"name": "r²SCAN", "program": "dft", "known_error": "These runs use's own PAW data, which differ from the ground state's."}, "notes": ["Spin–orbit coupling is left out, which can move the gradients at and beside Pt, In and Bi. In our tests it moved some heavy elements' by next to nothing, and Bi's in Bi₂Se₃ by over half."], "caution": "Some of these results are doubtful; see the notes after them.", "structure": {"cell": {"a": 4.022, "c": 7.87}, "sites": [["Pt", "1a", 0, 0, 0], ["Pt", "4i", 0, 0.5, 0.2524], ["In", "1c", 0.5, 0.5, 0], ["Bi", "1b", 0, 0, 0.5]], "relaxed_in": "r²SCAN", "starting_structure": "a calculated one from the Alexandria database"}, "values": {"sites": {"Pt1": {"Vzz_1e21_V_per_m2": -9.86, "asymmetry": 0.0}, "Pt2": {"Vzz_1e21_V_per_m2": 13.3, "asymmetry": 0.06}, "In": {"Vzz_1e21_V_per_m2": -1.64, "asymmetry": 0.0, "isotope": "115In", "quadrupole_coupling_size_MHz": 30.6, "highest_NQR_line_MHz": 5.11}, "Bi": {"Vzz_1e21_V_per_m2": -10.3, "asymmetry": 0.0, "Vzz_axis": "along c", "isotope": "209Bi", "quadrupole_coupling_size_MHz": 105, "highest_NQR_line_MHz": 17.5}}}, "ground_state": {"method": "r²SCAN", "program": "dft", "energy_above_hull_meV_per_atom": 56, "magnetic_order": "none"}, "notes_on_the_results": {"notes": ["The gradients are for atoms at rest. Vzz is the tensor's principal value of largest size. A coupling is the size of eQVzz/h, for the isotope's tabulated quadrupole moment Q (Stone, IAEA, INDC(NDS)-0833, 2021, and for Bi arXiv:2503.19488). A site's number counts its element's sites in the structure's order.", "By Löwdin's projections in the DFT code, Bi's p orbital along the axis of Vzz holds 1.12 electrons, and the two across it 1.06 each on average. These counts move charge from anions to cations, so they compare only between sites with like neighbours, and to about 0.03 electron. In our tests an imbalance of under 0.2 electron followed the gradient poorly.", "The gradient at Pt1 and Pt2 is what is left of large parts that cancel.", "At Pt1, Pt2 and In, a coarser mesh of k-points may change the gradient by up to a quarter, or by 0.04 × 10²¹ V/m² where it is small.", "We haven't compared a gradient at Pt1 and Pt2 with measurement, so the known error doesn't cover it."]}, "run_times": {"this_property": ["r²SCAN single point with electric field gradients (7 atoms, 3,150 k-points): 71 s on 4 vCPUs (Intel Xeon).", "r²SCAN single point with electric field gradients on a coarser k-mesh as a check (7 atoms, 1,440 k-points): 20 s on 4 vCPUs (Intel Xeon).", "r²SCAN single point (7 atoms, 720 k-points): 18 s on 4 vCPUs (AMD EPYC).", "Together these used 7.3 vCPU-minutes."]}}